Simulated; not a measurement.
{"material": "amorphous La₂O₃", "defect": "B in place of La", "method": "These results are calculated by density functional theory, in the hybrid HSE06 unless a key names another functional. The film is modelled by 6 periodic cells, with no surface, which were chosen from 9 for a low energy and a wide gap. First the learned potential PET-MAD-S 1.6 quenched them from the melt at about 400 K/ps, with springs to keep hot anions from pairing. r²SCAN then aged each by keeping whichever of over 100 local disturbances lowered it, and r²SCAN+rVV10 relaxed it to zero stress. Plain r²SCAN then relaxed its atoms once more. Each site is a random La atom of a cell. The film only relaxes about the defect, and isn't melted or annealed with it, so an impurity that was there during growth may be bonded otherwise. Our plane-wave PAW DFT code relaxed each charge at fixed volume and spin, first in r²SCAN (500 eV) from distorted starts and from the neighbouring charges' structures, and then in HSE06 (450 eV) from the best of those, at Γ. Spin–orbit coupling and zero-point motion are left out. Charged cells have Kumagai and Oba's correction, and vertical levels that of Gake et al., both in our own code, with the film's dielectric constants from perturbation theory in r²SCAN, at Γ in one to three of its cells.", "known_error": "In our tests, mostly on vacancies, H and main-group guests in oxides and nitrides, a site's thermodynamic level in HSE06 moved by 0.05 eV in VASP at the same structures (root mean square), by 0.2 in a cell four times as large, and by 0.2 with 60% more starts, which moved a mean of six sites by 0.1. Most hardly moved, and a few by 1 eV or more. Those starts moved HSE06's vertical levels by 0.4 eV, and formation energies in both HSE06 and r²SCAN by 0.2, apart from two sites in Si₃N₄. Where we compared them, HSE06's gaps of such cells lay from about 1.5 eV under measured ones (SiO₂ and AlN) to about 1 over (Nb₂O₅), so whether a level near an edge is in a real film's gap isn't settled.", "check_against_measurements": "In HSE06, eleven vertical levels in amorphous oxides were 0.9 eV from measured absorption, photoemission and detrapping energies (root mean square), which misses our bar of 0.6, though an absorption also has the attraction that these leave out. The error in a change was 1.2 eV, against 2.1 for predicting none. HSE06's thermodynamic levels in two silicate glasses failed against redox potentials in melts: under 80% of pairs were in order, and changes were worse than predicting none. A melt compensates each charge and these cells don't, and the errors follow the defect's charge, by about 1 eV for each unit.", "definitions": "A level is the Fermi level at which two relaxed charges are equal in energy, whatever barrier lies between them. A vertical level keeps the atoms of its first charge, and has no attraction between electron and hole. Each method's edges are its own highest filled and lowest empty levels of the same cell with nothing added. They can be tail states, and they and the film's own traps can lie on the miscoordinated atoms that a fast quench leaves. U is the level at which a charge gains an electron less that at which it loses one. It is given only at sites where every carrier is on or beside the defect, and the spin on the B changes in both steps with no bond between anions made or broken, so its mean needn't be the difference of the mean levels. A carrier counts as spread if under about half of it lies in a sphere of 15 atoms' volume. So small a cell can't hold a shallow, hydrogen-like state. A state with no unpaired electron is spin-restricted. Each method has its own state of each charge, which is the lowest that it found, except that one with a spread carrier has to be 0.7 eV lower to count, and one with a carrier trapped elsewhere 0.5 eV. Charges that weren't tried can be lower, as the film itself can trap further carriers. A bond is any contact within 0.45 Å of the covalent radii's sum that no third atom bridges at over 80°. Formation energies have the Fermi level at the method's own valence edge, and exchange atoms with α-rhombohedral B and double hcp La. They leave out what the glass itself gained, where undoing the defect shows a gain. If the B held all the change, its formal valence would be the charge plus 3. An atom's spin or share is that in its Voronoi cell.", "charges_tried": ["+1", "0", "−1"], "site": "6 of 6", "place_angstrom": [7.39, 9.09, 0.15], "bonds_of_the_La_that_was_there_in_r2scan": "O at 2.23, O at 2.37, O at 2.47, O at 2.48, O at 2.48, O at 2.55 Å", "the_host_cells_atoms_by_number_of_bonds_in_r2scan": {"La": {"5": 3, "6": 23, "7": 14, "8": 2}, "O": {"3": 3, "4": 44, "5": 16}}, "structure_before_relaxing_made_from_the_r2scan_host": {"lattice_angstrom": [[11.763, 0.133, 0.508], [0.148, 12.619, -0.641], [0.507, -0.644, 12.442]], "positions_angstrom": {"La1": [4.9, 6.65, 0.11], "La2": [3.25, 6.05, 3.95], "La3": [11.26, 0.66, 9.32], "La4": [10.27, 8.8, 2.62], "La5": [2.39, 3.33, 6.77], "La6": [8.41, 4.09, 10.87], "La7": [2.24, -0.14, 11.68], "La8": [8.56, 5.63, 2.0], "La9": [11.44, 1.19, 5.77], "La10": [11.15, 10.33, 11.17], "La11": [10.57, 4.49, 8.13], "La12": [5.77, 4.69, 7.75], "La13": [5.37, 11.52, 13.13], "La14": [9.02, 0.75, 11.76], "La15": [5.88, 3.0, 1.33], "La16": [10.83, 2.67, 1.48], "La17": [8.22, 11.24, 5.18], "La18": [4.63, 0.29, 8.05], "La19": [3.09, 0.0, 4.68], "La20": [10.42, 10.08, 7.62], "La21": [5.29, 2.91, 4.64], "La22": [7.67, 7.21, 9.2], "La23": [2.41, 2.78, 2.23], "La24": [2.46, 9.59, 0.31], "La25": [1.73, 9.49, 4.25], "La26": [8.2, 12.56, 1.99], "La27": [4.46, 2.84, 10.71], "La28": [0.79, 7.15, 7.1], "La29": [11.17, 6.83, 11.3], "La30": [8.42, 7.64, 5.76], "La31": [1.03, 3.37, 10.28], "La32": [7.15, 10.84, 9.11], "La33": [8.69, 2.94, 4.54], "La34": [11.38, 5.59, 4.7], "La35": [5.13, 8.79, 6.54], "La36": [3.19, 6.36, 9.71], "La37": [1.31, 6.09, 0.81], "La38": [11.7, 11.97, 2.15], "La39": [7.97, 1.79, 7.76], "La40": [2.54, 10.24, 7.99], "La41": [5.28, 9.07, 2.79], "O42": [1.47, 4.91, 2.9], "O43": [10.33, 1.34, 3.71], "O44": [7.55, 0.8, 4.77], "O45": [3.27, 7.17, 1.8], "O46": [4.41, 1.22, 3.04], "O47": [1.11, 7.24, 4.57], "O48": [9.79, 9.48, 5.41], "O49": [9.73, 9.42, 0.28], "O50": [0.74, 4.85, 6.16], "O51": [6.69, 0.79, 0.65], "O52": [1.86, 7.25, 11.5], "O53": [3.02, 7.94, 7.86], "O54": [6.02, 2.31, 9.01], "O55": [9.95, 2.95, 6.5], "O56": [3.56, 10.74, 2.41], "O57": [0.97, 1.09, 1.41], "O58": [6.95, 3.37, 6.25], "O59": [11.13, 8.57, 9.47], "O60": [6.77, 7.31, 1.73], "O61": [8.06, 9.31, 7.71], "O62": [3.36, 11.28, 6.01], "O63": [6.32, 3.8, 12.03], "O64": [1.75, 2.03, 4.67], "O65": [10.68, 6.77, 1.2], "O66": [4.11, 1.57, 6.24], "O67": [8.5, 3.43, 0.53], "O68": [10.13, 4.22, 3.13], "O69": [8.18, 4.81, 8.68], "O70": [12.67, 11.51, 9.62], "O71": [6.72, 9.39, 4.86], "O72": [3.74, 2.07, 0.28], "O73": [3.93, 10.87, 11.56], "O74": [0.88, 9.51, 6.49], "O75": [3.46, 4.86, 11.63], "O76": [0.66, 9.4, 2.09], "O77": [10.22, 12.44, 6.68], "O78": [3.91, 8.33, 4.59], "O79": [7.13, 3.88, 3.13], "O80": [4.99, 10.53, 8.24], "O81": [4.28, 4.15, 2.76], "O82": [9.38, 6.87, 3.82], "O83": [7.45, 9.13, 10.51], "O84": [1.0, 11.84, 3.81], "O85": [10.2, 6.61, 6.96], "O86": [9.74, 0.25, 0.97], "O87": [6.65, 10.83, 1.75], "O88": [8.63, 6.46, 11.32], "O89": [9.62, 11.54, 9.63], "O90": [4.85, 8.98, 0.29], "O91": [0.86, 3.81, 0.19], "O92": [3.5, 4.12, 8.79], "O93": [6.42, 6.92, 7.04], "O94": [0.72, 11.12, -0.45], "O95": [9.54, 11.03, 2.99], "O96": [9.22, 2.01, 9.71], "O97": [11.63, 1.48, 11.48], "O98": [3.16, 1.04, 9.76], "O99": [0.98, 5.73, 9.03], "O100": [10.74, 4.51, 10.67], "O101": [6.94, -0.33, 7.74], "O102": [5.66, 6.17, 9.94], "O103": [4.16, 4.63, 5.79], "O104": [12.28, 2.61, 8.56], "B105": [7.39, 9.09, 0.15]}}, "gap_in_hse06_ev": 4.62, "gap_in_r2scan_ev": 3.64, "levels": [{"charges": "+1/0", "above_valence_edge_in_hse06_ev": 0.94, "below_conduction_edge_in_hse06_ev": 3.69, "above_valence_edge_in_r2scan_ev": 0.35, "notes_on_hse06": ["Here a carrier lies mainly on the film's atoms beyond the defect's first neighbours at charge +1, in a trap that the film has anyway or that the defect made."]}, {"charges": "0/−1", "above_valence_edge_in_hse06_ev": 3.88, "below_conduction_edge_in_hse06_ev": 0.74, "above_valence_edge_in_r2scan_ev": 3.13, "notes_on_hse06": ["Here a carrier lies mainly on the film's atoms beyond the defect's first neighbours at charge −1, in a trap that the film has anyway or that the defect made."]}], "gained_by_the_glass_itself_in_hse06_ev": 0.02, "gained_by_the_glass_itself_in_r2scan_ev": 0.02, "states_in_hse06": [{"charge": "+1", "unpaired_electrons": 1, "carriers": "some trapped elsewhere in the film", "lowest_of_the_charges_tried_at_fermi_levels": "below 0.94 eV", "formation_energy_in_r2scan_ev": 1.95, "correction_included_in_hse06_ev": -0.14, "bonds_of_the_added_B": "O at 1.37, O at 1.39, O at 1.42 Å", "atoms_with_most_spin": [{"atom": "O90", "spin": 0.77, "from_the_added_atom_angstrom": 3.6, "bonds": "La at 2.43, La at 2.49, La at 2.54, La at 3.12 Å"}, {"atom": "O45", "spin": 0.23, "from_the_added_atom_angstrom": 5.5, "bonds": "La at 2.43, La at 2.49, La at 2.70, La at 2.76, La at 2.87 Å"}], "other_minima": [{"uncorrected_energy_over_this_in_hse06_ev": 0.22, "unpaired_electrons": 1}], "unpaired_electrons_tried_in_either_method": [1], "starts": {"HSE06": 4, "r²SCAN": 13}, "largest_force_ev_per_angstrom": 0.019, "relaxed_positions_of_atoms_that_moved_over_0.15_angstrom": {"La1": [5.15, 6.71, 0.06], "La2": [3.42, 6.04, 3.95], "La3": [11.29, 0.79, 9.45], "La4": [10.19, 8.97, 2.49], "La6": [8.53, 3.99, 10.85], "La8": [8.77, 5.95, 1.77], "La9": [11.09, 0.97, 5.73], "La13": [5.35, 11.5, 13.48], "La14": [8.87, 0.66, 11.82], "La17": [7.97, 11.16, 5.02], "La19": [2.86, 0.0, 4.83], "La21": [5.18, 2.76, 4.64], "La23": [2.42, 2.87, 2.07], "La26": [8.21, 12.84, 2.13], "La29": [11.39, 6.9, 11.17], "La32": [7.15, 10.65, 9.19], "La33": [8.71, 3.12, 4.61], "La34": [11.47, 5.71, 4.63], "La37": [1.43, 6.23, 0.8], "La39": [7.99, 1.64, 7.71], "La41": [5.46, 9.07, 2.86], "O42": [1.63, 5.01, 2.88], "O43": [10.23, 1.51, 3.51], "O44": [8.24, 0.79, 5.37], "O45": [3.44, 7.44, 1.63], "O46": [4.0, 1.23, 3.11], "O48": [9.6, 9.59, 5.48], "O49": [9.27, 9.26, 0.02], "O56": [3.46, 10.67, 2.52], "O60": [6.66, 6.98, 1.91], "O61": [8.05, 9.13, 7.9], "O63": [6.41, 3.86, 11.89], "O64": [1.43, 1.84, 5.09], "O65": [10.79, 6.96, 1.12], "O68": [9.99, 4.43, 3.1], "O71": [6.7, 9.16, 4.94], "O72": [3.77, 2.3, 0.28], "O73": [3.88, 10.93, 11.86], "O77": [10.41, 12.42, 6.94], "O79": [7.04, 2.44, 3.2], "O80": [4.99, 10.4, 8.36], "O81": [4.45, 4.14, 2.78], "O82": [9.46, 7.11, 3.71], "O83": [7.93, 8.92, 10.93], "O84": [0.87, 11.74, 3.79], "O85": [10.26, 6.56, 6.79], "O87": [6.52, 11.26, 2.71], "O88": [8.64, 6.72, 11.53], "O90": [4.8, 9.1, 0.4], "O91": [0.8, 4.01, 0.3], "O95": [9.61, 11.15, 2.91], "O97": [11.75, 1.61, 11.56], "O98": [3.28, 0.97, 9.84], "O100": [10.75, 4.66, 10.73], "O101": [6.96, -0.51, 7.88], "O102": [5.66, 6.37, 10.02], "O104": [12.29, 2.76, 8.76], "B105": [8.22, 8.76, -0.74]}}, {"charge": "0", "unpaired_electrons": 0, "lowest_of_the_charges_tried_at_fermi_levels": "above 0.94 eV and below 3.88 eV", "formation_energy_in_r2scan_ev": 2.3, "bonds_of_the_added_B": "O at 1.37, O at 1.39, O at 1.41 Å", "unpaired_electrons_tried_in_either_method": [0], "starts": {"HSE06": 2, "r²SCAN": 12}, "largest_force_ev_per_angstrom": 0.033, "relaxed_positions_of_atoms_that_moved_over_0.15_angstrom": {"La1": [5.27, 7.04, 0.15], "La2": [3.41, 6.02, 3.84], "La3": [11.29, 0.79, 9.43], "La4": [10.21, 8.95, 2.52], "La8": [8.78, 5.93, 1.77], "La9": [11.19, 1.05, 5.73], "La12": [5.77, 4.61, 7.58], "La13": [5.44, 11.34, 13.39], "La17": [8.0, 11.17, 5.02], "La19": [2.92, -0.04, 4.78], "La21": [5.19, 2.71, 4.6], "La26": [8.2, 12.85, 2.13], "La29": [11.42, 6.92, 11.18], "La31": [1.0, 3.46, 10.42], "La32": [7.18, 10.67, 9.18], "La33": [8.7, 3.11, 4.61], "La39": [8.0, 1.64, 7.71], "La41": [5.47, 9.15, 2.89], "O43": [10.25, 1.48, 3.56], "O44": [8.19, 0.81, 5.35], "O45": [3.37, 7.1, 1.61], "O46": [4.06, 1.13, 3.05], "O48": [9.65, 9.58, 5.47], "O49": [9.32, 9.26, 0.02], "O56": [3.43, 10.64, 2.6], "O60": [6.72, 7.07, 1.96], "O61": [8.1, 9.14, 7.91], "O63": [6.32, 3.98, 11.93], "O64": [1.54, 1.91, 4.92], "O65": [10.78, 6.96, 1.12], "O68": [9.96, 4.42, 3.09], "O69": [8.21, 4.96, 8.74], "O71": [6.72, 9.18, 4.99], "O72": [3.69, 2.35, 0.25], "O73": [3.86, 10.94, 11.84], "O75": [3.02, 4.65, 11.31], "O77": [10.42, 12.45, 6.89], "O79": [7.06, 2.47, 3.14], "O80": [5.01, 10.4, 8.36], "O81": [4.42, 4.05, 2.78], "O82": [9.47, 7.08, 3.73], "O83": [8.03, 8.98, 10.88], "O85": [10.27, 6.56, 6.82], "O87": [6.55, 11.31, 2.81], "O88": [8.58, 6.76, 11.57], "O90": [4.92, 9.34, 0.57], "O91": [0.67, 3.92, 0.37], "O92": [3.69, 4.19, 8.63], "O98": [3.28, 0.97, 9.82], "O100": [10.7, 4.7, 10.74], "O101": [6.99, -0.51, 7.89], "O102": [5.61, 6.51, 10.11], "O104": [12.31, 2.74, 8.73], "B105": [8.25, 8.8, -0.75]}}, {"charge": "−1", "unpaired_electrons": 1, "carriers": "some trapped elsewhere in the film", "lowest_of_the_charges_tried_at_fermi_levels": "above 3.88 eV", "formation_energy_in_r2scan_ev": 5.43, "correction_included_in_hse06_ev": 0.24, "bonds_of_the_added_B": "O at 1.37, O at 1.39, O at 1.41 Å", "atoms_with_most_spin": [{"atom": "La32", "spin": 0.25, "from_the_added_atom_angstrom": 3.9, "bonds": "O at 2.25, O at 2.34, O at 2.46, O at 2.54, O at 2.63 Å"}, {"atom": "La14", "spin": 0.21, "from_the_added_atom_angstrom": 5.1, "bonds": "O at 2.32, O at 2.34, O at 2.38, O at 2.40, O at 2.49 Å"}], "unpaired_electrons_tried_in_either_method": [1], "starts": {"HSE06": 3, "r²SCAN": 17}, "largest_force_ev_per_angstrom": 0.031, "relaxed_positions_of_atoms_that_moved_over_0.15_angstrom": {"La1": [5.28, 7.03, 0.15], "La2": [3.4, 6.0, 3.84], "La3": [11.3, 0.76, 9.44], "La4": [10.2, 8.93, 2.53], "La6": [8.28, 3.94, 10.71], "La8": [8.77, 5.91, 1.72], "La9": [11.16, 1.03, 5.73], "La12": [5.81, 4.68, 7.6], "La13": [5.43, 11.32, 13.41], "La14": [8.73, 0.65, 11.75], "La16": [10.65, 2.68, 1.43], "La17": [8.0, 11.16, 5.0], "La18": [4.59, 0.04, 8.09], "La19": [2.91, -0.04, 4.78], "La21": [5.18, 2.71, 4.64], "La26": [8.21, 12.86, 2.14], "La27": [4.56, 2.9, 10.6], "La29": [11.37, 6.89, 11.16], "La31": [0.98, 3.45, 10.44], "La32": [7.15, 10.7, 9.18], "La33": [8.7, 3.12, 4.63], "La39": [7.99, 1.62, 7.74], "La40": [2.42, 10.13, 8.02], "La41": [5.47, 9.14, 2.89], "O43": [10.25, 1.49, 3.54], "O44": [8.23, 0.81, 5.36], "O45": [3.37, 7.1, 1.61], "O46": [4.04, 1.12, 3.07], "O48": [9.67, 9.57, 5.41], "O49": [9.32, 9.29, 0.05], "O51": [6.59, 0.7, 0.88], "O54": [6.45, 2.91, 9.12], "O55": [9.91, 2.91, 6.65], "O56": [3.42, 10.64, 2.62], "O60": [6.72, 7.09, 1.97], "O61": [8.19, 9.18, 7.88], "O62": [3.36, 11.19, 6.16], "O63": [6.3, 4.04, 12.03], "O64": [1.53, 1.88, 4.95], "O65": [10.76, 6.96, 1.11], "O66": [4.1, 1.44, 6.33], "O67": [8.36, 3.42, 0.41], "O68": [9.91, 4.39, 3.06], "O69": [8.36, 5.19, 8.74], "O71": [6.72, 9.17, 5.0], "O72": [3.64, 2.36, 0.27], "O73": [3.84, 10.93, 11.86], "O75": [3.03, 4.61, 11.33], "O77": [10.42, 12.43, 6.88], "O79": [7.05, 2.52, 3.18], "O80": [4.98, 10.34, 8.37], "O81": [4.4, 4.03, 2.8], "O82": [9.45, 7.05, 3.71], "O83": [8.06, 9.09, 10.92], "O85": [10.33, 6.54, 6.72], "O86": [9.59, 0.26, 0.88], "O87": [6.55, 11.3, 2.84], "O88": [8.53, 6.85, 11.59], "O90": [4.92, 9.36, 0.58], "O91": [0.59, 3.96, 0.39], "O92": [3.72, 4.15, 8.64], "O94": [0.59, 11.05, -0.43], "O95": [9.61, 11.13, 2.88], "O97": [11.83, 1.5, 11.56], "O98": [3.32, 0.99, 9.79], "O100": [10.64, 4.67, 10.75], "O101": [6.91, -0.51, 7.79], "O102": [5.6, 6.49, 10.1], "O104": [12.32, 2.73, 8.74], "B105": [8.24, 8.87, -0.72]}}]}